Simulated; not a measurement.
{"formula": "Cu3Hf3S8", "space_group": "R-3m", "property": "electric field gradients and quadrupole couplings", "method": {"name": "r²SCAN", "program": "dft", "known_error": "In our tests on 74 crystals, none a known magnet or with a U, 83 quadrupole couplings lay typically 10% from the measured ones, but small ones can be far off, and in four salts with nearly degenerate d orbitals Fe's Mössbauer splittings were mostly 1.6 to 3 times too large."}, "notes": ["The gradients are for atoms at rest. Vzz is the tensor's principal value of largest size. A coupling is the size of eQVzz/h, for the isotope's tabulated quadrupole moment Q (Stone, IAEA, INDC(NDS)-0833, 2021). A site's number counts its element's sites in the structure's order.", "Spin–orbit coupling is left out, which can move the gradients at and beside Hf. In our tests it moved some heavy elements' by next to nothing, and Bi's in Bi₂Se₃ by over half.", "The gradients are those of the magnetic state, whose order, uneven filling of the orbitals or slight distortion can give a site a gradient or an asymmetry that the structure's symmetry forbids. Where it makes a site's atoms differ, the largest is given. An NQR line leaves out the hyperfine field of that order, which would split it.", "The remaining notes are on the crystal's structure and ground state.", "r²SCAN can give a metal moments that are too large, or that the real one lacks, and can choose the wrong order."], "caution": "Some of these results are doubtful; see the notes after them.", "structure": {"cell": {"a": 7.304, "c": 17.658}, "sites": [["Cu", "3a", 0, 0, 0], ["Cu", "6c", 0, 0, 0.3824], ["Hf", "9d", 0.5, 0, 0.5], ["S", "6c", 0, 0, 0.2492], ["S", "18h", 0.1601, 0.8399, 0.084]], "relaxed_in": "r²SCAN", "starting_structure": "a calculated one from the Alexandria database"}, "values": {"sites": {"Cu1": {"Vzz_1e21_V_per_m2": -0.06, "asymmetry": 0.0, "Vzz_axis": "along c", "isotope": "63Cu", "quadrupole_coupling_size_MHz": 0.301, "highest_NQR_line_MHz": 0.151}, "Cu2": {"Vzz_1e21_V_per_m2": 2.58, "asymmetry": 0.0, "Vzz_axis": "along c (towards a neighbouring S)", "isotope": "63Cu", "quadrupole_coupling_size_MHz": 13.7, "highest_NQR_line_MHz": 6.85}, "Hf": {"Vzz_1e21_V_per_m2": 8.27, "asymmetry": 0.04, "isotope": "177Hf", "quadrupole_coupling_size_MHz": 674, "highest_NQR_line_MHz": 144}, "S1": {"Vzz_1e21_V_per_m2": 2.44, "asymmetry": 0.0, "isotope": "33S", "quadrupole_coupling_size_MHz": 4.09, "highest_NQR_line_MHz": 2.05}, "S2": {"Vzz_1e21_V_per_m2": 4.01, "asymmetry": 0.61, "isotope": "33S", "quadrupole_coupling_size_MHz": 6.73, "highest_NQR_line_MHz": 3.57}}}, "ground_state": {"method": "r²SCAN", "program": "dft", "energy_above_hull_meV_per_atom": 23, "magnetic_order": "antiferromagnetic"}, "notes_on_the_results": {"notes": ["At Cu1, a coarser mesh of k-points changes the gradient by 15%.", "By Löwdin's projections, Cu1's d orbitals hold 9.62 electrons, and dxy + dx²−y² − (dxz + dyz)/2 − dz² is −0.02, with z along the axis of Vzz; Cu2's d orbitals hold 9.74 electrons, and dxy + dx²−y² − (dxz + dyz)/2 − dz² is 0.00, with z along the axis of Vzz. These counts move charge from anions to cations, so they compare only between sites with like neighbours, and to about 0.03 electron. A positive imbalance makes Vzz more positive, but uneven p orbitals, which aren't counted, often outweigh it.", "At Hf, S1 and S2, a coarser mesh of k-points may change the gradient by up to a quarter, or by 0.04 × 10²¹ V/m² where it is small."]}, "run_times": {"this_property": ["r²SCAN single point with electric field gradients, 2 runs (28 atoms, spin-polarised): 36 s (108 k-points) and 58 s (196 k-points) on 16 vCPUs (AMD EPYC).", "r²SCAN single point (28 atoms, 200 k-points, spin-polarised): 67 s on 16 vCPUs (AMD EPYC).", "Together these used 43 vCPU-minutes."]}}